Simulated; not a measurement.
{"material": "amorphous SiO₂/largely crystalline HfO₂ with an oxide layer of 75% Li and 25% Sc", "family": "dipole layers between amorphous silica and largely crystalline hafnia", "design": {"dopant": "Li", "codopant": "Sc", "share": 25}, "added_cations_1e14_per_cm2": {"Li": 5.44, "Sc": 1.81}, "method": "Learned potentials made this structure. NEP89 quenched the two films, and PET-MAD relaxed them, and then, with every mass set to 25 u, melted the middle of the stack at 5000 K, held it at 3200 K for 4.5 ps, cooled it to 1400 K in 9 ps and then to 100 K, and relaxed it. r²SCAN at 500 eV (PAW, Γ point, dipole correction) then relaxed it for up to 12 steps, towards 0.12 eV/Å. Atoms tagged 0 stayed where the potentials put them, and those tagged 2 moved as one body. The undoped stacks' and crystalline oxides' values were calculated beforehand in the DFT code, with the same PAW files. A threshold shift is the vacuum step of a blank, which is the same stack with a layer of HfO₂, less this stack's.", "check_against_measurements": "This method missed its check: for six elements, differences between mean shifts were 0.32 V off, where 0.25 was allowed and predicting no change gives 0.44. That supports a large change's direction, and not its size. The other quantities are unchecked. No measured shift was compared for Li. Measured with Sc alone, in other stacks: −0.05 V for a whole film of its oxide, with fixed charge taken out (Adachi et al., ECS Transactions 11(4), 157, 2007).", "limits": "There is no silicon channel, gate metal or fixed charge, and the layer was put at the interface by hand. The potentials have no explicit long-range electrostatics. PET-MAD's energies favour large dipoles more than r²SCAN's do, so it probably exaggerates differences between layers. The slab's free faces can set its gap. The melt's height is fixed by an assumed volume for each oxide, which the added thickness mostly repeats.", "note": "This is one small glass. Its step scatters from glass to glass by 0.6 to 1.2 V, depending on the layer, so only the mean of many is a prediction. A state's shares are as the DFT code divides it among the atoms, and another division would give other shares.", "zero_of_the_shifts": "The blank only adds HfO₂ to HfO₂, which should shift nothing, yet its vacuum step lies 0.26 ± 0.05 V from that of the stack with no layer, for an unknown cause. So the zero of these shifts is unsure by about that much, and those from the blank were mostly more negative than the measured ones.", "threshold_shift_of_all_cells_V": {"mean": -0.676, "standard_error": 0.066, "cells": 127, "mean_from_the_stack_with_no_layer": -0.414}, "r2SCAN": {"vacuum_step_hafnia_less_silica_eV": -1.998, "slab_gap_eV": 2.475, "highest_filled_state_shares": {"Si": 0.05, "O": 0.93, "Hf": 0.0, "Li": 0.02, "Sc": 0.0}, "lowest_empty_state_shares": {"Si": 0.0, "O": 0.44, "Hf": 0.56, "Li": 0.0, "Sc": 0.0}, "threshold_shift_V": 0.838, "largest_force_left_eV_per_angstrom": 0.078, "dopants": {"Li": {"effective_coordination_number": 2.88, "oxygen_bond_angstrom": 1.911, "share_of_its_oxygens_on_Si": 0.44, "share_of_its_oxygens_on_Hf": 0.62}, "Sc": {"effective_coordination_number": 3.88, "oxygen_bond_angstrom": 2.021, "share_of_its_oxygens_on_Si": 0.62, "share_of_its_oxygens_on_Hf": 0.5}}, "Si_O_Si_bridges": 40, "oxygens_on_one_Si": 16, "O_O_bonds": 0}, "structure_from_the_learned_potentials": {"cell_angstrom": [10.5, 10.5, 28.0], "elements": "Si Si O O Si O Si O Si Si O O O O O O Si O O Si O O Si O O O O O Si O O O O Si O O Si Si O O Si O Si Si O O Si Si O O O O O O Si O O O O O O O Si O O Si O Si Si O O Si O O O O O O Hf O Hf O O O Hf O O O O O O O Hf O O Hf O O O Hf O Hf Hf Hf Hf O Hf O Hf Hf O Hf O O O O O Hf O O Hf Hf O O Hf Hf O O O O O O O O O Hf Hf O O O Hf O Hf Hf Li Li Sc O Li O Sc O Li O O Li Li O", "tags": "01010000111000011101111001001111111001100001110001010110001110011110111022211112211121111122122211112122122121122121211221212111121112221121111211111111111111", "positions_angstrom": [[4.026, 0.804, 6.115], [8.9, 4.554, 10.364], [7.85, 9.579, 5.269], [8.286, 9.134, 9.666], [6.425, 9.243, 6.027], [7.815, 1.216, 8.483], [9.622, 6.257, 5.944], [5.628, 2.714, 8.762], [5.722, 6.607, 8.809], [2.399, 1.917, 11.2], [2.946, 5.406, 15.054], [0.784, 2.546, 5.424], [5.471, 4.987, 5.476], [0.204, 5.222, 5.244], [9.85, 6.064, 7.563], [4.345, 7.234, 8.427], [6.945, 2.155, 9.501], [1.759, 9.77, 9.324], [6.724, 6.075, 7.536], [7.98, 7.691, 10.415], [10.065, 4.214, 9.331], [2.336, 1.766, 9.545], [0.06, 3.286, 12.568], [9.876, 7.841, 5.597], [8.093, 5.905, 5.435], [1.641, 8.347, 11.492], [2.8, 4.302, 5.363], [1.184, 4.244, 7.437], [9.971, 9.782, 15.212], [6.356, 1.307, 10.777], [1.402, 6.068, 9.48], [10.162, 10.077, 11.106], [5.389, 9.792, 12.361], [4.706, 4.016, 9.04], [8.614, 6.162, 10.249], [3.598, 0.368, 7.649], [8.024, 10.09, 8.393], [3.311, 6.031, 13.545], [6.457, 7.495, 9.992], [4.524, 2.376, 5.959], [1.084, 0.961, 5.727], [5.212, 10.276, 5.643], [9.383, 9.387, 5.839], [9.184, 9.562, 12.281], [9.454, 4.243, 11.862], [3.756, 3.702, 10.304], [1.238, 4.073, 5.825], [2.177, 0.593, 8.437], [4.113, 4.438, 7.616], [5.983, 1.761, 13.26], [6.049, 7.687, 5.628], [5.627, 5.182, 9.658], [2.629, 0.649, 5.247], [7.942, 0.07, 12.503], [6.434, 0.56, 12.239], [6.734, 9.429, 7.629], [9.28, 9.691, 7.444], [1.032, 0.646, 7.315], [7.723, 3.442, 10.127], [1.292, 3.115, 11.509], [1.774, 6.204, 12.999], [10.432, 10.447, 5.146], [4.257, 4.004, 6.059], [4.542, 9.682, 14.8], [8.559, 8.094, 11.889], [1.249, 9.739, 10.894], [10.098, 9.371, 13.637], [0.467, 5.274, 8.457], [5.098, 8.725, 13.591], [0.894, 10.001, 16.018], [1.946, 0.452, 11.707], [6.55, 6.152, 5.942], [5.502, 9.886, 22.042], [7.967, 8.466, 20.7], [2.952, 10.009, 22.155], [8.277, 3.032, 15.769], [8.052, 5.516, 16.855], [0.281, 1.352, 20.174], [5.225, 9.534, 16.872], [10.475, 10.037, 22.198], [9.803, 1.463, 21.845], [6.1, 10.1, 18.554], [0.265, 8.299, 20.197], [8.633, 10.284, 18.268], [9.57, 4.8, 21.713], [9.296, 6.42, 14.303], [10.291, 7.364, 17.684], [1.946, 2.44, 15.624], [6.822, 2.639, 17.864], [0.155, 4.942, 19.889], [3.063, 6.667, 22.083], [7.991, 4.614, 20.529], [1.882, 1.223, 17.267], [0.567, 3.126, 21.992], [8.436, 6.492, 22.173], [6.723, 10.071, 20.472], [6.491, 8.046, 13.955], [4.241, 5.007, 12.772], [5.3, 5.31, 19.975], [0.598, 5.934, 14.748], [5.531, 1.41, 20.237], [7.56, 6.855, 15.094], [4.206, 8.349, 21.594], [1.896, 3.122, 20.466], [8.388, 8.372, 17.841], [2.719, 8.376, 20.179], [1.608, 10.072, 20.549], [0.497, 4.069, 13.939], [4.258, 1.163, 21.846], [9.699, 5.51, 18.048], [2.213, 6.538, 18.379], [9.628, 8.142, 21.75], [0.376, 6.552, 22.054], [1.472, 10.049, 18.46], [2.797, 4.914, 20.239], [6.411, 0.558, 15.974], [5.784, 1.853, 22.854], [4.247, 6.576, 18.553], [5.332, 7.914, 19.802], [8.654, 3.072, 22.554], [6.932, 6.441, 20.656], [3.149, 3.973, 16.439], [8.042, 0.982, 21.124], [3.771, 8.176, 17.292], [4.326, 5.05, 21.748], [6.591, 4.142, 16.425], [6.463, 5.276, 14.807], [3.923, 7.574, 13.449], [4.748, 5.13, 17.309], [3.483, 3.127, 21.917], [10.347, 1.872, 17.292], [6.67, 7.983, 16.818], [0.294, 4.749, 16.474], [5.555, 6.879, 22.03], [2.736, 1.258, 20.325], [1.69, 6.576, 20.485], [7.985, 1.3, 16.971], [9.211, 0.7, 15.346], [6.015, 4.405, 22.534], [2.445, 2.991, 18.202], [1.667, 8.28, 17.216], [8.981, 8.667, 15.897], [10.23, 2.628, 15.306], [6.844, 2.92, 21.615], [5.263, 1.581, 18.426], [0.905, 6.76, 11.259], [4.851, 1.262, 14.879], [4.772, 3.078, 15.749], [10.188, 0.56, 18.638], [10.085, 1.966, 13.332], [4.956, 3.422, 11.991], [3.6, 2.13, 12.274], [2.718, 7.574, 9.125], [8.223, 6.716, 19.016], [3.821, 0.613, 16.926], [1.931, 8.32, 13.317], [2.204, 4.674, 10.552], [1.472, 7.602, 15.415]]}, "structure_after_r2SCAN": {"cell_angstrom": [10.5, 10.5, 28.0], "elements": "Si Si O O Si O Si O Si Si O O O O O O Si O O Si O O Si O O O O O Si O O O O Si O O Si Si O O Si O Si Si O O Si Si O O O O O O Si O O O O O O O Si O O Si O Si Si O O Si O O O O O O Hf O Hf O O O Hf O O O O O O O Hf O O Hf O O O Hf O Hf Hf Hf Hf O Hf O Hf Hf O Hf O O O O O Hf O O Hf Hf O O Hf Hf O O O O O O O O O Hf Hf O O O Hf O Hf Hf Li Li Sc O Li O Sc O Li O O Li Li O", "tags": "01010000111000011101111001001111111001100001110001010110001110011110111022211112211121111122122211112122122121122121211221212111121112221121111211111111111111", "positions_angstrom": [[4.026, 0.804, 6.115], [8.898, 4.578, 10.353], [7.85, 9.579, 5.269], [8.288, 9.142, 9.668], [6.425, 9.243, 6.027], [7.815, 1.216, 8.483], [9.622, 6.257, 5.944], [5.628, 2.714, 8.762], [5.729, 6.609, 8.811], [2.412, 1.965, 11.185], [2.978, 5.507, 15.009], [0.784, 2.546, 5.424], [5.471, 4.987, 5.476], [0.204, 5.222, 5.244], [9.85, 6.064, 7.563], [4.362, 7.241, 8.426], [6.955, 2.173, 9.483], [1.765, 9.783, 9.335], [6.724, 6.075, 7.536], [7.985, 7.709, 10.424], [10.072, 4.224, 9.338], [2.331, 1.782, 9.534], [0.075, 3.338, 12.541], [9.876, 7.841, 5.597], [8.093, 5.905, 5.435], [1.566, 8.41, 11.526], [2.8, 4.302, 5.363], [1.184, 4.244, 7.437], [9.97, 9.898, 15.176], [6.366, 1.335, 10.756], [1.412, 6.08, 9.465], [10.144, 10.175, 11.076], [5.382, 9.871, 12.321], [4.708, 4.016, 9.03], [8.632, 6.187, 10.254], [3.598, 0.368, 7.649], [8.024, 10.09, 8.393], [3.345, 6.11, 13.493], [6.465, 7.485, 10.007], [4.524, 2.376, 5.959], [1.084, 0.961, 5.727], [5.212, 10.276, 5.643], [9.383, 9.387, 5.839], [9.184, 9.625, 12.254], [9.434, 4.257, 11.853], [3.749, 3.705, 10.288], [1.238, 4.073, 5.825], [2.177, 0.593, 8.437], [4.113, 4.438, 7.616], [6.0, 1.838, 13.224], [6.049, 7.687, 5.628], [5.624, 5.18, 9.66], [2.629, 0.649, 5.247], [7.938, 0.124, 12.502], [6.441, 0.623, 12.219], [6.734, 9.429, 7.629], [9.28, 9.691, 7.444], [1.032, 0.646, 7.315], [7.723, 3.466, 10.104], [1.306, 3.173, 11.486], [1.809, 6.262, 12.949], [10.432, 10.447, 5.146], [4.257, 4.004, 6.059], [4.54, 9.787, 14.759], [8.568, 8.145, 11.888], [1.23, 9.799, 10.894], [10.096, 9.469, 13.612], [0.467, 5.274, 8.457], [5.099, 8.82, 13.556], [0.896, 10.108, 15.975], [1.949, 0.505, 11.701], [6.55, 6.152, 5.942], [5.522, 10.056, 21.996], [7.988, 8.636, 20.654], [2.973, 10.179, 22.11], [8.299, 3.158, 15.728], [8.063, 5.663, 16.836], [0.297, 1.528, 20.127], [5.248, 9.664, 16.821], [10.496, 10.207, 22.153], [9.824, 1.633, 21.8], [6.111, 10.252, 18.502], [0.279, 8.462, 20.155], [8.637, 10.437, 18.257], [9.591, 4.97, 21.667], [9.33, 6.547, 14.292], [10.315, 7.524, 17.644], [1.982, 2.567, 15.603], [6.843, 2.782, 17.828], [0.176, 5.117, 19.844], [3.084, 6.837, 22.037], [8.012, 4.784, 20.483], [1.916, 1.381, 17.257], [0.588, 3.296, 21.946], [8.457, 6.662, 22.128], [6.744, 10.241, 20.427], [6.497, 8.169, 13.948], [4.293, 5.089, 12.737], [5.323, 5.467, 19.932], [0.627, 6.026, 14.698], [5.552, 1.58, 20.191], [7.591, 6.991, 15.073], [4.227, 8.519, 21.548], [1.917, 3.292, 20.421], [8.399, 8.528, 17.824], [2.74, 8.546, 20.134], [1.629, 10.242, 20.503], [0.491, 4.159, 13.9], [4.279, 1.333, 21.8], [9.728, 5.672, 18.0], [2.249, 6.689, 18.334], [9.649, 8.312, 21.705], [0.397, 6.722, 22.009], [1.49, 10.199, 18.42], [2.818, 5.084, 20.193], [6.416, 0.681, 15.923], [5.805, 2.023, 22.808], [4.277, 6.729, 18.481], [5.344, 8.072, 19.762], [8.675, 3.242, 22.509], [6.953, 6.611, 20.61], [3.207, 4.097, 16.395], [8.063, 1.152, 21.079], [3.784, 8.325, 17.249], [4.347, 5.22, 21.702], [6.636, 4.272, 16.362], [6.502, 5.41, 14.764], [3.938, 7.663, 13.404], [4.774, 5.27, 17.256], [3.503, 3.297, 21.871], [10.379, 1.994, 17.252], [6.675, 8.103, 16.811], [0.313, 4.901, 16.442], [5.576, 7.049, 21.984], [2.757, 1.428, 20.279], [1.71, 6.746, 20.439], [7.976, 1.426, 16.93], [9.214, 0.816, 15.328], [6.035, 4.575, 22.488], [2.48, 3.144, 18.174], [1.681, 8.425, 17.146], [8.971, 8.795, 15.875], [10.252, 2.726, 15.273], [6.864, 3.09, 21.569], [5.284, 1.727, 18.373], [0.95, 6.793, 11.218], [4.823, 1.375, 14.826], [4.815, 3.188, 15.703], [10.197, 0.709, 18.596], [10.13, 2.019, 13.32], [4.97, 3.481, 11.954], [3.598, 2.196, 12.283], [2.714, 7.598, 9.036], [8.268, 6.877, 18.99], [3.84, 0.748, 16.882], [1.922, 8.388, 13.322], [2.214, 4.691, 10.512], [1.496, 7.709, 15.364]]}, "run_times": ["melt and quench of 2 cells with the learned potential PET-MAD, 64 runs (158 atoms): 2,094 to 6,253 s each on 4 vCPUs (AMD EPYC, Intel Xeon).", "r²SCAN relaxation, 127 runs (158 atoms): 86 to 1,004 s each on 16 vCPUs (AMD EPYC, Intel Xeon).", "HSE06 single point, 4 runs (158 atoms): 359 to 595 s each on 16 vCPUs (AMD EPYC, Intel Xeon)."]}